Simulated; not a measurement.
{"formula": "Hf2VS4", "space_group": "C2/m", "property": "band gap", "method": {"name": "HSE06, without phonons or spin–orbit coupling", "program": "dft", "known_error": "In our tests HSE06 left no gap in two magnets that are measured to have one of about 1 eV or more."}, "notes": ["The calculation keeps the crystal's symmetry, so it could miss a gap that needs orbitals or charges to order, or atoms to pair.", "The remaining notes are on the crystal's structure and ground state.", "Without a U, r²SCAN can turn an insulating sulfide or selenide with moments into a metal, as r²SCAN did GaV₄S₈ in our tests, though most such metals had no gap in HSE06 either.", "r²SCAN can give a metal moments that are too large, or that the real one lacks, and can choose the wrong order."], "values": {"band_gap_eV": 0.0}, "structure": {"cell": {"a": 13.562, "b": 3.501, "c": 6.182, "beta": 117.24}, "sites": [["Hf", "4i", 0.2569, 0, 0.2451], ["V", "2a", 0, 0, 0], ["S", "4i", 0.1181, 0, 0.7935], ["S", "4i", 0.3759, 0, 0.7138]], "relaxed_in": "r²SCAN", "starting_structure": "a calculated one from the Alexandria database"}, "ground_state": {"method": "r²SCAN", "program": "dft", "energy_above_hull_meV_per_atom": 23, "band_gap_eV": 0.0, "band_gap_with_spin_orbit_eV": 0.0, "magnetic_order": "antiferromagnetic"}, "run_times": {"this_property": ["HSE06 single point with band energies, 2 runs (28 atoms, 32 k-points, bands at 13 k-points, spin-polarised): 2.3 to 3.5 min each on 32 vCPUs (AMD EPYC).", "PBEsol+U single point, 2 runs (28 atoms, 6 k-points, spin-polarised): 13 to 19 s each on 4 vCPUs (AMD EPYC).", "PBEsol+U search for the lowest filling of the orbitals (28 atoms, 6 k-points, spin-polarised, light settings): 48 s on 4 vCPUs (AMD EPYC).", "Together these used 3.2 vCPU-hours."]}}